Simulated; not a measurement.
{"formula": "ScFeRu", "space_group": "Imma", "property": "Bader charges", "method": {"name": "r²SCAN, with Bader's analysis of the density", "program": "our DFT code", "known_error": "In our tests on over 100 crystals, our DFT code's and VASP's mean charges of an element differed by 0.01 e in the median, and by about 0.3 e at most, in perchlorates, where our DFT code's match a calculation with all the electrons."}, "notes": ["A Bader charge is not an oxidation state: in a salt it's usually smaller, and in an alloy it also counts how the atoms share the space.", "Our own script averages the atoms' charges, and gives any maximum of the density on a bond between two like atoms of a non-metal or metalloid to those atoms.", "Electrons between the atoms, as in an electride, count as an atom's unless the density has a maximum there.", "The remaining notes are on the crystal's structure and ground state.", "r²SCAN puts the magnetic metals Cr, Fe and Co too low in energy beside many of their compounds, so one that has been made can seem unstable, most of all where that element is among its competing phases.", "r²SCAN can give a metal moments that are too large, or that the real one lacks, and can choose the wrong order."], "structure": {"cell": {"a": 5.026, "b": 5.199, "c": 7.145}, "sites": [["Sc", "4e", 0, 0.25, 0.6263], ["Fe", "4c", 0.25, 0.25, 0.25], ["Ru", "4a", 0, 0, 0]], "relaxed_in": "r²SCAN", "starting_structure": "a calculated one from the Alexandria database"}, "values": {"mean_charges_e": {"Sc": 1.52, "Fe": -0.25, "Ru": -1.27}, "mean_basin_volumes_Å3": {"Sc": 11.0, "Fe": 14.8, "Ru": 21.0}}, "ground_state": {"method": "r²SCAN", "program": "our DFT code", "energy_above_hull_meV_per_atom": 34, "magnetic_order": "ferromagnetic"}, "run_times": {"this_property": ["Our DFT code, r²SCAN single point with Bader charges (6 atoms, 10×10×10 k-mesh, spin-polarised): 92 s on 4 vCPUs (AMD EPYC)."]}}